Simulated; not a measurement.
{"formula": "Sr3Ti2O7", "space_group": "I4/mmm", "property": "vacancy", "of": {"defect": "O vacancy", "site": ["O", "2b", 0, 0, 0.5], "charge": 0}, "method": {"name": "r²SCAN supercell, relaxed in a fixed cell", "program": "dft", "known_error": "In 25 pure metals the vacancy's energy was 0.3 eV from the measured one on average and up to 1.1 eV off, and O's in twelve oxides 0.8 eV and up to 1.9; no alloy or metallic compound was checked, and of magnetic compounds only two oxides, whose O vacancies were 0.3 and 0.9 eV too high."}, "notes": ["It is in a supercell of 108 atoms that repeats every 11.7 Å.", "In the compound the chemical potential of O is at most its element's, and wherever it is lower, the vacancy costs less by as much.", "This functional tends to spread electrons that may really be localised, with a distortion and a deep level, and no starting structure was made to localise one.", "Only the neutral defect was calculated, though in a crystal with a gap a charged one may cost less.", "An element's sites are numbered in the order in which the structure lists them.", "The remaining notes are on the crystal's structure and ground state.", "The gap in r²SCAN is typically 20 to 30% too narrow, by our tests."], "caution": "Some of these results are doubtful; see the notes after them.", "structure": {"cell": {"a": 3.903, "c": 20.343}, "sites": [["Sr", "2a", 0, 0, 0], ["Sr", "4e", 0, 0, 0.1843], ["Ti", "4e", 0, 0, 0.4024], ["O", "2b", 0, 0, 0.5], ["O", "4e", 0, 0, 0.3065], ["O", "8g", 0, 0.5, 0.0961]], "relaxed_in": "r²SCAN", "starting_structure": "a measured one from the Crystallography Open Database"}, "values": {"formation_energy_with_its_atom_put_in_its_element_eV": 4.52, "the_same_with_no_atom_moved_eV": 6.27, "element_as": "O₂ molecules", "change_of_net_moment_muB": 0.0}, "ground_state": {"method": "r²SCAN", "program": "dft", "energy_above_hull_meV_per_atom": 0, "magnetic_order": "none"}, "notes_on_the_results": {"notes": ["Of the sites that DFT relaxed, the cheapest is O1.", "Relaxing moves the nearest atoms: 2 Ti by 0.19 Å outwards on average.", "The crystal's gap in r²SCAN is 2.35 eV, and the vacancy leaves 2.0 electrons in the conduction band or near it. Electrons or holes crowd the band of so small a cell, and an estimate of that, 0.57 eV, has been taken off the energy. Even so, the vacancy's energy can lie 0.5 eV from a lone one's.", "A learned potential (PET-OMat) gave DFT its first guesses, and found no other low minimum by pushing the atoms around this vacancy. Also relaxed: O3, 0.65 eV higher (its largest move is O's 0.28 Å and its highest filled level lies about 2.7 eV above the valence band); O2, 0.92 eV higher (its largest move is O's 0.27 Å and its highest filled level lies about 2.6 eV above the valence band)."]}, "run_times": {"this_property": ["The learned potential PET-OMat, relaxations of a supercell with a vacancy (107 atoms, 3 defect positions): 75 s on 16 vCPUs (AMD EPYC).", "r²SCAN relaxation in a fixed cell, 5 runs (9 k-points): from 3.7 min (107 atoms, 7 steps) to 17 min (107 atoms, spin-polarised, 4 steps) on 16 vCPUs, summing to 44 min.", "r²SCAN single point, 9 runs (107 atoms): from 38 s (16 k-points) to 4.2 min (9 k-points, spin-polarised) on 16 vCPUs, summing to 16 min.", "r²SCAN single point (107 atoms, 9 k-points, spin-polarised): 22 min on 32 vCPUs (Intel Xeon).", "r²SCAN single point, 2 runs (12 atoms): 7 s (81 k-points) and 8 s (144 k-points) on 4 vCPUs (Intel Xeon).", "Together these used 28 vCPU-hours.", "Its runs, timed or not, include those on the perfect crystal, but not any shared ones behind its element's energy."]}}